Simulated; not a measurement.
{"formula": "Hf3Zr2Bi2", "space_group": "C2/m", "property": "optical response and colour of a metal", "method": {"name": "r²SCAN", "program": "dft", "known_error": "In our tests on 21 metals, its reflectance near 633 nm missed the measured one by 4 percentage points in the median, but by 19 to 28 in copper, TiN and AuAl₂, and in an earlier test by 38 in VN."}, "notes": ["The spectrum is that of independent particles, without local fields or spin–orbit coupling. The free electrons' damping isn't calculated, but taken as 0.1 eV. The transitions between bands are smeared by 0.1 eV, and their lifetimes, which would smooth peaks and dips, are left out.", "A reflectance is a flat surface's at normal incidence, and the colour is that of its mirror reflection in daylight. They and ε are means over polarisations. The film is free-standing and has that mean ε, and the sunlight is AM1.5G. The sphere is far smaller than the wavelength, and a value for a range is a mean over photon energy.", "The lowest plasmon is taken as the first energy at which ε₁ rises through zero with an ε₂ under 2, or under 5 if that zero is sharp. The strongest peak of energy loss can lie far higher. Over 8 eV ε₁ often grazes zero, so the plasmon can be many eV wide, and another zero could have counted. Its energy hasn't been tested against measurement."], "values": {"unscreened_plasma_energy_of_free_electrons_eV": 2.53, "least_unscreened_plasma_energy_over_polarisations_eV": 2.15, "polarisation_of_plasmon_and_onset": "in the direction in which the crystal conducts best", "lowest_plasmon_eV": 17.48, "interband_onset_eV": null, "reflectance_percent": {"450 nm": 49, "550 nm": 49, "633 nm": 49, "650 nm": 50}, "permittivity_at_633_nm": {"ε1": 4.6, "ε2": 19}, "interband_ε2": {"0.5 eV": 60, "0.75 eV": 38, "1 eV": 27, "1.25 eV": 27, "1.5 eV": 24, "2 eV": 19, "3 eV": 16, "5 eV": 11}, "colour_CIELAB": {"L*": 75, "a*": 1, "b*": 0, "C*": 1}, "sunlight_absorbed_by_an_opaque_piece_percent": 47, "daylight_through_a_10_nm_film_percent": 24, "width_of_hyperbolic_range_eV": 0.0, "absorption_of_a_small_sphere_in_water_um2_per_um3": {"400 to 700 nm": 12, "700 to 1350 nm": 5.0}, "mean_interband_ε2_from_800_to_2500_nm": 32}, "structure": {"cell": {"a": 10.926, "b": 4.024, "c": 7.744, "beta": 104.04}, "sites": [["Hf", "2a", 0, 0, 0], ["Hf", "4i", 0.1257, 0, 0.449], ["Zr", "4i", 0.405, 0, 0.2592], ["Bi", "4i", 0.3154, 0, 0.8191]], "relaxed_in": "r²SCAN", "starting_structure": "a calculated one from the Alexandria database"}, "ground_state": {"method": "r²SCAN", "program": "dft", "energy_above_hull_meV_per_atom": 75, "magnetic_order": "none"}, "notes_on_the_results": {"notes": ["The free electrons' plasma energy is 2.53 eV (2.8 at 31° from a, 2.5 along b and 2.2 at 45° from c). The plasmon is given for light polarised in the direction in which the crystal conducts best. That polarisation's ε₁ first rises through zero at 1.04 eV, but with an ε₂ of 27 that is too damped to count as a plasmon. The lowest zero that is sharp, or has little loss, is the plasmon at 17.48 eV.", "For light polarised in the direction in which the crystal conducts best, the ε₂ of the transitions between bands is already over 1 at 0.3 eV, the lowest energy that is looked at, so no onset is given. A clear window, in which it stays under 1 just above the plasmon, is looked for only where the plasmon lies under 5 eV.", "At 633 nm, depending on the polarisation, the reflectance runs from 45 to 54%, a contrast of 9 points.", "The absorption of a small sphere of it in water has no strong, clear peak between 0.5 and 5 eV, but rises to 48 μm² per μm³ by 5 eV. The sphere's plasmon needs ε₁ near −3.5 and a small ε₂.", "From 2.82 eV to 4.48 eV, ε₁ is negative for one polarisation and positive for another, and that is the widest of several such stretches. But to count as hyperbolic it has to be larger in size than ε₂ in both, and no such range is 0.05 eV wide. Within that stretch it comes nearest at 3.04 eV, where ε is −2.5 + 16i at 25° from a and 6.4 + 14i at 39° from c."]}, "run_times": {"this_property": ["r²SCAN single point with independent-particle optics (7 atoms, 432 k-points, 139 bands, k·p interpolation between the k-points): 3.9 min on 4 vCPUs (Intel Xeon)."]}}